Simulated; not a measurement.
{"formula": "Nd2(C3H2O6)3·6H2O", "space_group": "R32", "property": "effective masses", "method": {"name": "r²SCAN+rVV10 without spin–orbit coupling or phonons, as the bare bands' conductivity masses, averaged over each edge's carriers at 300 K", "program": "Our DFT code and BoltzTraP2 26.3.1"}, "notes": ["A carrier's mass is the harmonic mean over directions.", "The distance to the next band is the least at one k-point, among the states within 0.1 eV of the edge.", "A density-of-states mass gives the effective density of states at 300 K, and can lie under the conductivity mass where a band isn't parabolic.", "Real 4f levels, which are left out, can lie within the gap, and then take the place of a band edge.", "Values are capped at 50 mₑ. A heavier mass is only rough, and the interpolation's noise can make it far too light.", "Coordinates of k are in the reciprocal axes of the conventional cell.", "The remaining notes are on the crystal's structure and ground state.", "Nd is calculated as trivalent, with its 4f electrons held in the core, so their moment and levels are left out. Its PAW file is pslibrary's, regenerated with an added f projector that was set by agreement with VASP.", "The gap in r²SCAN+rVV10 is usually too narrow, but the 4f levels that are left out, above all Pr's and Tb's, can really lie inside a wide gap, and make the real one narrower still."], "caution": "Some of these results are doubtful; see the notes after them.", "values": {"electron_mass_mₑ": 49, "electron_masses_by_direction_mₑ": {"in the ab plane": 48, "along c": "over 50"}, "electron_density_of_states_mass_mₑ": 24, "effective_density_of_conduction_states_at_300_K_per_cm3": 2.9e+21, "conduction_bottom_at": "near k = (0.36, 0.36, 0)", "distance_to_the_next_conduction_band_eV": 0.0, "hole_mass_mₑ": 3.8, "hole_masses_by_direction_mₑ": {"in the ab plane": 5.5, "along c": 2.3}, "hole_density_of_states_mass_mₑ": 5.4, "effective_density_of_valence_states_at_300_K_per_cm3": 3.1e+20, "valence_top_at": "near k = (0.05, 0, 1.33)", "distance_to_the_next_valence_band_eV": 0.0}, "structure": {"cell": {"a": 9.672, "c": 20.684}, "sites": [["Nd", "6c", 0, 0, 0.2307], ["H", "18f", 0.0261, 0.8333, 0.6457], ["H", "18f", 0.089, 0.8424, 0.873], ["H", "18f", 0.0706, 0.5682, 0.7875], ["C", "9d", 0.4637, 0, 0], ["C", "18f", 0.0215, 0.3095, 0.3929], ["O", "18f", 0.0112, 0.8289, 0.1477], ["O", "18f", 0.0362, 0.2727, 0.7608], ["O", "18f", 0.0578, 0.4912, 0.2661], ["O", "18f", 0.0561, 0.8566, 0.3191]], "relaxed_in": "r²SCAN+rVV10", "starting_structure": "a measured one from the Crystallography Open Database"}, "ground_state": {"method": "r²SCAN+rVV10", "program": "our DFT code", "energy_above_hull_meV_per_atom": 69, "magnetic_order_without_4f_moments": "none"}, "notes_on_the_results": {"notes": ["Electrons, whose edge lies at a point near k = (0.36, 0.36, 0): 47.7 mₑ in the ab plane and 52 along c, with a harmonic mean of 49.0. Their density-of-states mass, with all bands and valleys, is 23.9 mₑ. At the edge's own wavevector, the next band lies 0.06 eV higher. Among the states within 0.1 eV of the edge, that vertical distance falls to zero."], "on_the_method": {"known_error": "We have no test on bands as narrow as its electrons' and holes', whose masses depend strongly on the functional, and whose real carriers often hop as small polarons."}}, "run_times": {"this_property": ["Our DFT code, r²SCAN+rVV10 single point with band energies, 6 runs (53 atoms, 3×3×3 k-mesh): from 11 s (bands at 2 k-points) to 98 s (bands at 320 k-points) on 16 vCPUs (AMD EPYC), summing to 5.0 min.", "BoltzTraP2, band interpolation and Boltzmann transport (53 atoms, 6 bands, 145 irreducible k-points): 4 s on 4 vCPUs (AMD EPYC).", "Together these used 81 vCPU-minutes."]}}